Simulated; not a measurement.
{"series": "on several surfaces: V(NMe₂)₄ binds at X–H and loses NMe₂ as HNMe₂", "what_changes": "the surface", "about": "These values are gathered from the members' own records, and the series may have further members that aren't given here. A pair of members is compared in the methods that have both. The methods disagree on it if two put it in opposite orders, each by more than any stated margin, and it's otherwise too close to tell if one is within that margin. Signs are counted likewise. A percentage is null where the mean size is within the margin. Agreement between methods doesn't show that they're right.", "quantities": [{"quantity": "the barrier from the lowest earlier minimum on the surface to the saddle, in eV", "methods_and_checks": [{"for": ["Si(100)-(2×1), with one H on each dimer atom"], "about": "Plane-wave PAW DFT on slabs in the DFT code, with no zero-point terms. A learned potential proposed the structures, r²SCAN+rVV10 converged them, and any other method is a single point on those. This sort of step hasn't been checked against measurements. Where 17 of our saddles' energies from the gas were set against experiments, mostly for small molecules on silicon and metals, r²SCAN+rVV10 was off by 0.38 eV on average (70% of their mean size), and too low in 16. On the same structures the error was 0.30 eV (55%) in rev-vdW-DF2, 0.28 eV (51%) in RPBE. RPBE has no dispersion term, so can put a state that dispersion binds, as it does a large adsorbed molecule, far too high. The methods' agreement is therefore also counted without it. A value “on a cluster” is a hybrid's on the slab, corrected to the named method on a cluster that is cut from it, and so isn't independent of that hybrid's."}, {"for": ["hydroxylated monoclinic HfO₂(-111), with 2.3 terminal OH and 2.3 bridging OH per nm²", "hydroxylated α-Al₂O₃(0001), with 15.3 bridging OH per nm²", "α-cristobalite SiO₂(101) with 4.9 single silanols per nm²", "β-Si₃N₄(0001) with 6.0 NH₂ and 6.0 NH per nm²"], "about": "Plane-wave PAW DFT on slabs in the DFT code, with no zero-point terms. A learned potential proposed the structures, r²SCAN+rVV10 converged them, and any other method is a single point on those. This sort of step missed our check against measurements. Against 4 measured apparent activation energies, of silanes with silica's OH and of water with Al–CH₃, with zero-point terms added, r²SCAN+rVV10 was off by 0.27 eV on average (31% of their mean size), and too low in 2. On the same structures the error was 0.26 eV (30%) in HSE06-D3(BJ), 0.28 eV (33%) in rev-vdW-DF2, 0.48 eV (56%) in RPBE. Of 5 differences over 0.3 eV between those cases, r²SCAN+rVV10 had the right sign in 3, and was off by 0.45 eV (55%) on average. One reference was measured in supercritical CO₂, and one is our slope through two measured rates. No barrier of a metal precursor, or on a nitride, was checked. As a rough test of energies, one molecule's ligand exchanges in r²SCAN+rVV10 released this share of a whole cycle's measured heat, which includes the film's condensation: 72% for Al₂O₃. RPBE has no dispersion term, so can put a state that dispersion binds, as it does a large adsorbed molecule, far too high. The methods' agreement is therefore also counted without it."}], "members": [{"member": "Si(100)-(2×1), with one H on each dimer atom", "note": "Its own record lists a doubt.", "r²SCAN+rVV10": 0.76, "HSE06-D3(BJ)": 0.79, "rev-vdW-DF2": 0.7, "RPBE": 0.72, "ωB97M-V on a cluster": 1.03}, {"member": "hydroxylated monoclinic HfO₂(-111), with 2.3 terminal OH and 2.3 bridging OH per nm²", "note": "Its own record lists a doubt. Its largest rise ends at a product far above its lowest.", "r²SCAN+rVV10": 0.3, "HSE06-D3(BJ)": 0.33, "rev-vdW-DF2": 0.27, "RPBE": 0.39, "ωB97M-V": 0.38}, {"member": "hydroxylated α-Al₂O₃(0001), with 15.3 bridging OH per nm²", "r²SCAN+rVV10": 1.18, "HSE06-D3(BJ)": 1.27, "rev-vdW-DF2": 1.15, "RPBE": 2.27, "ωB97M-V": 1.21}, {"member": "α-cristobalite SiO₂(101) with 4.9 single silanols per nm²", "note": "Its own record lists a doubt.", "r²SCAN+rVV10": 0.1, "HSE06-D3(BJ)": 0.11, "rev-vdW-DF2": 0.07, "RPBE": 0.25, "ωB97M-V": 0.13}, {"member": "β-Si₃N₄(0001) with 6.0 NH₂ and 6.0 NH per nm²", "note": "Its own record lists a doubt.", "r²SCAN+rVV10": 1.41, "HSE06-D3(BJ)": 1.45, "rev-vdW-DF2": 1.42, "RPBE": 2.24, "ωB97M-V": 1.53}], "agreement": {"margin": 0.03, "all methods but RPBE and ωB97M-V on a cluster": {"on_each_member's_sign": {"agree": 5, "disagree": 0}, "on_each_pair's_order": {"agree": 10, "disagree": 0}}, "all methods": {"on_each_member's_sign": {"agree": 5, "disagree": 0}, "on_each_pair's_order": {"agree": 9, "disagree": 0, "too_close_to_tell": 1}}, "HSE06-D3(BJ) against r²SCAN+rVV10": {"on_each_member's_sign": {"agree": 5, "disagree": 0}, "on_each_pair's_order": {"agree": 10, "disagree": 0}, "mean_difference": 0.04, "mean_absolute_difference_as_percent_of_the_mean_size": 5.3, "mean_absolute_difference_in_changes_between_members_as_percent_of_their_mean_size": 4.9}, "rev-vdW-DF2 against r²SCAN+rVV10": {"on_each_member's_sign": {"agree": 5, "disagree": 0}, "on_each_pair's_order": {"agree": 10, "disagree": 0}, "mean_difference": -0.028, "mean_absolute_difference_as_percent_of_the_mean_size": 4.3, "mean_absolute_difference_in_changes_between_members_as_percent_of_their_mean_size": 4.0}, "ωB97M-V against r²SCAN+rVV10": {"on_each_member's_sign": {"agree": 4, "disagree": 0}, "on_each_pair's_order": {"agree": 6, "disagree": 0}, "mean_difference": 0.065, "mean_absolute_difference_as_percent_of_the_mean_size": 8.7, "mean_absolute_difference_in_changes_between_members_as_percent_of_their_mean_size": 6.7}, "RPBE against r²SCAN+rVV10": {"on_each_member's_sign": {"agree": 5, "disagree": 0}, "on_each_pair's_order": {"agree": 9, "disagree": 0, "too_close_to_tell": 1}, "mean_difference": 0.424, "mean_absolute_difference_as_percent_of_the_mean_size": 58.7, "mean_absolute_difference_in_changes_between_members_as_percent_of_their_mean_size": 85.7}}}, {"quantity": "the largest rise on the whole way from the reactants to the products, any desorption included, in eV", "methods_and_checks": [{"for": ["Si(100)-(2×1), with one H on each dimer atom"], "about": "Plane-wave PAW DFT on slabs in the DFT code, with no zero-point terms. A learned potential proposed the structures, r²SCAN+rVV10 converged them, and any other method is a single point on those. This sort of step hasn't been checked against measurements. Where 17 of our saddles' energies from the gas were set against experiments, mostly for small molecules on silicon and metals, r²SCAN+rVV10 was off by 0.38 eV on average (70% of their mean size), and too low in 16. On the same structures the error was 0.30 eV (55%) in rev-vdW-DF2, 0.28 eV (51%) in RPBE. RPBE has no dispersion term, so can put a state that dispersion binds, as it does a large adsorbed molecule, far too high. The methods' agreement is therefore also counted without it. A value “on a cluster” is a hybrid's on the slab, corrected to the named method on a cluster that is cut from it, and so isn't independent of that hybrid's."}, {"for": ["hydroxylated monoclinic HfO₂(-111), with 2.3 terminal OH and 2.3 bridging OH per nm²", "hydroxylated α-Al₂O₃(0001), with 15.3 bridging OH per nm²", "α-cristobalite SiO₂(101) with 4.9 single silanols per nm²", "β-Si₃N₄(0001) with 6.0 NH₂ and 6.0 NH per nm²"], "about": "Plane-wave PAW DFT on slabs in the DFT code, with no zero-point terms. A learned potential proposed the structures, r²SCAN+rVV10 converged them, and any other method is a single point on those. This sort of step missed our check against measurements. Against 4 measured apparent activation energies, of silanes with silica's OH and of water with Al–CH₃, with zero-point terms added, r²SCAN+rVV10 was off by 0.27 eV on average (31% of their mean size), and too low in 2. On the same structures the error was 0.26 eV (30%) in HSE06-D3(BJ), 0.28 eV (33%) in rev-vdW-DF2, 0.48 eV (56%) in RPBE. Of 5 differences over 0.3 eV between those cases, r²SCAN+rVV10 had the right sign in 3, and was off by 0.45 eV (55%) on average. One reference was measured in supercritical CO₂, and one is our slope through two measured rates. No barrier of a metal precursor, or on a nitride, was checked. As a rough test of energies, one molecule's ligand exchanges in r²SCAN+rVV10 released this share of a whole cycle's measured heat, which includes the film's condensation: 72% for Al₂O₃. RPBE has no dispersion term, so can put a state that dispersion binds, as it does a large adsorbed molecule, far too high. The methods' agreement is therefore also counted without it."}], "members": [{"member": "Si(100)-(2×1), with one H on each dimer atom", "note": "Its own record lists a doubt.", "r²SCAN+rVV10": 0.76, "HSE06-D3(BJ)": 0.79, "rev-vdW-DF2": 0.7, "RPBE": 1.75, "ωB97M-V on a cluster": 1.03}, {"member": "hydroxylated monoclinic HfO₂(-111), with 2.3 terminal OH and 2.3 bridging OH per nm²", "note": "Its own record lists a doubt. Its largest rise ends at a product far above its lowest.", "r²SCAN+rVV10": 0.65, "HSE06-D3(BJ)": 0.53, "rev-vdW-DF2": 0.48, "RPBE": 1.47, "ωB97M-V": 0.67}, {"member": "hydroxylated α-Al₂O₃(0001), with 15.3 bridging OH per nm²", "r²SCAN+rVV10": 1.18, "HSE06-D3(BJ)": 1.27, "rev-vdW-DF2": 1.15, "RPBE": 2.77, "ωB97M-V": 1.21}, {"member": "α-cristobalite SiO₂(101) with 4.9 single silanols per nm²", "note": "Its own record lists a doubt.", "r²SCAN+rVV10": 0.3, "HSE06-D3(BJ)": 0.11, "rev-vdW-DF2": 0.16, "RPBE": 0.5, "ωB97M-V": 0.28}, {"member": "β-Si₃N₄(0001) with 6.0 NH₂ and 6.0 NH per nm²", "note": "Its own record lists a doubt.", "r²SCAN+rVV10": 1.41, "HSE06-D3(BJ)": 1.45, "rev-vdW-DF2": 1.42, "RPBE": 2.87, "ωB97M-V": 1.53}], "agreement": {"margin": 0.03, "all methods but RPBE and ωB97M-V on a cluster": {"on_each_member's_sign": {"agree": 5, "disagree": 0}, "on_each_pair's_order": {"agree": 10, "disagree": 0}}, "all methods": {"on_each_member's_sign": {"agree": 5, "disagree": 0}, "on_each_pair's_order": {"agree": 10, "disagree": 0}}, "HSE06-D3(BJ) against r²SCAN+rVV10": {"on_each_member's_sign": {"agree": 5, "disagree": 0}, "on_each_pair's_order": {"agree": 10, "disagree": 0}, "mean_difference": -0.03, "mean_absolute_difference_as_percent_of_the_mean_size": 10.9, "mean_absolute_difference_in_changes_between_members_as_percent_of_their_mean_size": 26.2}, "rev-vdW-DF2 against r²SCAN+rVV10": {"on_each_member's_sign": {"agree": 5, "disagree": 0}, "on_each_pair's_order": {"agree": 10, "disagree": 0}, "mean_difference": -0.078, "mean_absolute_difference_as_percent_of_the_mean_size": 9.5, "mean_absolute_difference_in_changes_between_members_as_percent_of_their_mean_size": 17.1}, "ωB97M-V against r²SCAN+rVV10": {"on_each_member's_sign": {"agree": 4, "disagree": 0}, "on_each_pair's_order": {"agree": 6, "disagree": 0}, "mean_difference": 0.0375, "mean_absolute_difference_as_percent_of_the_mean_size": 5.4, "mean_absolute_difference_in_changes_between_members_as_percent_of_their_mean_size": 11.1}, "RPBE against r²SCAN+rVV10": {"on_each_member's_sign": {"agree": 5, "disagree": 0}, "on_each_pair's_order": {"agree": 10, "disagree": 0}, "mean_difference": 1.01, "mean_absolute_difference_as_percent_of_the_mean_size": 117.7, "mean_absolute_difference_in_changes_between_members_as_percent_of_their_mean_size": 124.4}}}, {"quantity": "the saddle's energy from the gas, in eV", "methods_and_checks": [{"for": ["Si(100)-(2×1), with one H on each dimer atom"], "about": "Plane-wave PAW DFT on slabs in the DFT code, with no zero-point terms. A learned potential proposed the structures, r²SCAN+rVV10 converged them, and any other method is a single point on those. This sort of step hasn't been checked against measurements. Where 17 of our saddles' energies from the gas were set against experiments, mostly for small molecules on silicon and metals, r²SCAN+rVV10 was off by 0.38 eV on average (70% of their mean size), and too low in 16. On the same structures the error was 0.30 eV (55%) in rev-vdW-DF2, 0.28 eV (51%) in RPBE. RPBE has no dispersion term, so can put a state that dispersion binds, as it does a large adsorbed molecule, far too high. The methods' agreement is therefore also counted without it. A value “on a cluster” is a hybrid's on the slab, corrected to the named method on a cluster that is cut from it, and so isn't independent of that hybrid's."}, {"for": ["hydroxylated monoclinic HfO₂(-111), with 2.3 terminal OH and 2.3 bridging OH per nm²", "hydroxylated α-Al₂O₃(0001), with 15.3 bridging OH per nm²", "α-cristobalite SiO₂(101) with 4.9 single silanols per nm²", "β-Si₃N₄(0001) with 6.0 NH₂ and 6.0 NH per nm²"], "about": "Plane-wave PAW DFT on slabs in the DFT code, with no zero-point terms. A learned potential proposed the structures, r²SCAN+rVV10 converged them, and any other method is a single point on those. This sort of step missed our check against measurements. Against 4 measured apparent activation energies, of silanes with silica's OH and of water with Al–CH₃, with zero-point terms added, r²SCAN+rVV10 was off by 0.27 eV on average (31% of their mean size), and too low in 2. On the same structures the error was 0.26 eV (30%) in HSE06-D3(BJ), 0.28 eV (33%) in rev-vdW-DF2, 0.48 eV (56%) in RPBE. Of 5 differences over 0.3 eV between those cases, r²SCAN+rVV10 had the right sign in 3, and was off by 0.45 eV (55%) on average. One reference was measured in supercritical CO₂, and one is our slope through two measured rates. No barrier of a metal precursor, or on a nitride, was checked. As a rough test of energies, one molecule's ligand exchanges in r²SCAN+rVV10 released this share of a whole cycle's measured heat, which includes the film's condensation: 72% for Al₂O₃. RPBE has no dispersion term, so can put a state that dispersion binds, as it does a large adsorbed molecule, far too high. The methods' agreement is therefore also counted without it."}], "members": [{"member": "Si(100)-(2×1), with one H on each dimer atom", "note": "Its own record lists a doubt.", "r²SCAN+rVV10": 0.11, "HSE06-D3(BJ)": -0.02, "rev-vdW-DF2": 0.09, "RPBE": 1.36, "ωB97M-V on a cluster": 0.26}, {"member": "hydroxylated monoclinic HfO₂(-111), with 2.3 terminal OH and 2.3 bridging OH per nm²", "note": "Its own record lists a doubt. Its largest rise ends at a product far above its lowest.", "r²SCAN+rVV10": -1.18, "HSE06-D3(BJ)": -1.22, "rev-vdW-DF2": -0.81, "RPBE": 1.47, "ωB97M-V": -1.11}, {"member": "hydroxylated α-Al₂O₃(0001), with 15.3 bridging OH per nm²", "r²SCAN+rVV10": 0.37, "HSE06-D3(BJ)": 0.38, "rev-vdW-DF2": 0.49, "RPBE": 2.77, "ωB97M-V": 0.35}, {"member": "α-cristobalite SiO₂(101) with 4.9 single silanols per nm²", "note": "Its own record lists a doubt.", "r²SCAN+rVV10": -0.88, "HSE06-D3(BJ)": -0.88, "rev-vdW-DF2": -0.8, "RPBE": 0.36, "ωB97M-V": -0.79}, {"member": "β-Si₃N₄(0001) with 6.0 NH₂ and 6.0 NH per nm²", "note": "Its own record lists a doubt.", "r²SCAN+rVV10": 0.76, "HSE06-D3(BJ)": 0.76, "rev-vdW-DF2": 0.91, "RPBE": 2.73, "ωB97M-V": 0.83}], "agreement": {"margin": 0.03, "all methods but RPBE and ωB97M-V on a cluster": {"on_each_member's_sign": {"agree": 4, "disagree": 0, "too_close_to_tell": 1}, "on_each_pair's_order": {"agree": 9, "disagree": 0, "too_close_to_tell": 1}}, "all methods": {"on_each_member's_sign": {"agree": 2, "disagree": 2, "too_close_to_tell": 1}, "on_each_pair's_order": {"agree": 7, "disagree": 3}}, "HSE06-D3(BJ) against r²SCAN+rVV10": {"on_each_member's_sign": {"agree": 4, "disagree": 0, "too_close_to_tell": 1}, "on_each_pair's_order": {"agree": 10, "disagree": 0}, "mean_difference": -0.032, "mean_absolute_difference_as_percent_of_the_mean_size": 5.5, "mean_absolute_difference_in_changes_between_members_as_percent_of_their_mean_size": 6.2}, "rev-vdW-DF2 against r²SCAN+rVV10": {"on_each_member's_sign": {"agree": 5, "disagree": 0}, "on_each_pair's_order": {"agree": 9, "disagree": 0, "too_close_to_tell": 1}, "mean_difference": 0.14, "mean_absolute_difference_as_percent_of_the_mean_size": 22.4, "mean_absolute_difference_in_changes_between_members_as_percent_of_their_mean_size": 16.6}, "ωB97M-V against r²SCAN+rVV10": {"on_each_member's_sign": {"agree": 4, "disagree": 0}, "on_each_pair's_order": {"agree": 6, "disagree": 0}, "mean_difference": 0.0525, "mean_absolute_difference_as_percent_of_the_mean_size": 7.8, "mean_absolute_difference_in_changes_between_members_as_percent_of_their_mean_size": 4.7}, "RPBE against r²SCAN+rVV10": {"on_each_member's_sign": {"agree": 3, "disagree": 2}, "on_each_pair's_order": {"agree": 7, "disagree": 3}, "mean_difference": 1.9, "mean_absolute_difference_as_percent_of_the_mean_size": 288.2, "mean_absolute_difference_in_changes_between_members_as_percent_of_their_mean_size": 77.4}}}, {"quantity": "the adsorption energy, in eV", "methods_and_checks": [{"for": ["Si(100)-(2×1), with one H on each dimer atom"], "about": "Plane-wave PAW DFT on slabs in the DFT code, with no zero-point terms. A learned potential proposed the structures, r²SCAN+rVV10 converged them, and any other method is a single point on those. This sort of step hasn't been checked against measurements. Where 17 of our saddles' energies from the gas were set against experiments, mostly for small molecules on silicon and metals, r²SCAN+rVV10 was off by 0.38 eV on average (70% of their mean size), and too low in 16. On the same structures the error was 0.30 eV (55%) in rev-vdW-DF2, 0.28 eV (51%) in RPBE. RPBE has no dispersion term, so can put a state that dispersion binds, as it does a large adsorbed molecule, far too high. The methods' agreement is therefore also counted without it. A value “on a cluster” is a hybrid's on the slab, corrected to the named method on a cluster that is cut from it, and so isn't independent of that hybrid's."}, {"for": ["hydroxylated monoclinic HfO₂(-111), with 2.3 terminal OH and 2.3 bridging OH per nm²", "hydroxylated α-Al₂O₃(0001), with 15.3 bridging OH per nm²", "α-cristobalite SiO₂(101) with 4.9 single silanols per nm²", "β-Si₃N₄(0001) with 6.0 NH₂ and 6.0 NH per nm²"], "about": "Plane-wave PAW DFT on slabs in the DFT code, with no zero-point terms. A learned potential proposed the structures, r²SCAN+rVV10 converged them, and any other method is a single point on those. This sort of step missed our check against measurements. Against 4 measured apparent activation energies, of silanes with silica's OH and of water with Al–CH₃, with zero-point terms added, r²SCAN+rVV10 was off by 0.27 eV on average (31% of their mean size), and too low in 2. On the same structures the error was 0.26 eV (30%) in HSE06-D3(BJ), 0.28 eV (33%) in rev-vdW-DF2, 0.48 eV (56%) in RPBE. Of 5 differences over 0.3 eV between those cases, r²SCAN+rVV10 had the right sign in 3, and was off by 0.45 eV (55%) on average. One reference was measured in supercritical CO₂, and one is our slope through two measured rates. No barrier of a metal precursor, or on a nitride, was checked. As a rough test of energies, one molecule's ligand exchanges in r²SCAN+rVV10 released this share of a whole cycle's measured heat, which includes the film's condensation: 72% for Al₂O₃. RPBE has no dispersion term, so can put a state that dispersion binds, as it does a large adsorbed molecule, far too high. The methods' agreement is therefore also counted without it."}], "members": [{"member": "Si(100)-(2×1), with one H on each dimer atom", "note": "Its own record lists a doubt.", "r²SCAN+rVV10": -0.65, "HSE06-D3(BJ)": -0.8, "rev-vdW-DF2": -0.61, "RPBE": 0.65, "ωB97M-V on a cluster": -0.77}, {"member": "hydroxylated monoclinic HfO₂(-111), with 2.3 terminal OH and 2.3 bridging OH per nm²", "note": "Its own record lists a doubt. Its largest rise ends at a product far above its lowest.", "r²SCAN+rVV10": -1.48, "HSE06-D3(BJ)": -1.55, "rev-vdW-DF2": -1.08, "RPBE": 1.08, "ωB97M-V": -1.48}, {"member": "hydroxylated α-Al₂O₃(0001), with 15.3 bridging OH per nm²", "r²SCAN+rVV10": -0.81, "HSE06-D3(BJ)": -0.89, "rev-vdW-DF2": -0.66, "RPBE": 0.5, "ωB97M-V": -0.86}, {"member": "α-cristobalite SiO₂(101) with 4.9 single silanols per nm²", "note": "Its own record lists a doubt.", "r²SCAN+rVV10": -0.98, "HSE06-D3(BJ)": -0.99, "rev-vdW-DF2": -0.87, "RPBE": 0.12, "ωB97M-V": -0.93}, {"member": "β-Si₃N₄(0001) with 6.0 NH₂ and 6.0 NH per nm²", "note": "Its own record lists a doubt.", "r²SCAN+rVV10": -0.65, "HSE06-D3(BJ)": -0.69, "rev-vdW-DF2": -0.52, "RPBE": 0.49, "ωB97M-V": -0.7}], "agreement": {"margin": 0.03, "all methods but RPBE and ωB97M-V on a cluster": {"on_each_member's_sign": {"agree": 5, "disagree": 0}, "on_each_pair's_order": {"agree": 9, "disagree": 0, "too_close_to_tell": 1}}, "all methods": {"on_each_member's_sign": {"agree": 0, "disagree": 5}, "on_each_pair's_order": {"agree": 4, "disagree": 5, "too_close_to_tell": 1}}, "HSE06-D3(BJ) against r²SCAN+rVV10": {"on_each_member's_sign": {"agree": 5, "disagree": 0}, "on_each_pair's_order": {"agree": 9, "disagree": 0, "too_close_to_tell": 1}, "mean_difference": -0.07, "mean_absolute_difference_as_percent_of_the_mean_size": 7.7, "mean_absolute_difference_in_changes_between_members_as_percent_of_their_mean_size": 16.1}, "rev-vdW-DF2 against r²SCAN+rVV10": {"on_each_member's_sign": {"agree": 5, "disagree": 0}, "on_each_pair's_order": {"agree": 9, "disagree": 0, "too_close_to_tell": 1}, "mean_difference": 0.166, "mean_absolute_difference_as_percent_of_the_mean_size": 18.2, "mean_absolute_difference_in_changes_between_members_as_percent_of_their_mean_size": 38.2}, "ωB97M-V against r²SCAN+rVV10": {"on_each_member's_sign": {"agree": 4, "disagree": 0}, "on_each_pair's_order": {"agree": 6, "disagree": 0}, "mean_difference": -0.0125, "mean_absolute_difference_as_percent_of_the_mean_size": 3.8, "mean_absolute_difference_in_changes_between_members_as_percent_of_their_mean_size": 13.2}, "RPBE against r²SCAN+rVV10": {"on_each_member's_sign": {"agree": 0, "disagree": 5}, "on_each_pair's_order": {"agree": 4, "disagree": 4, "too_close_to_tell": 2}, "mean_difference": 1.48, "mean_absolute_difference_as_percent_of_the_mean_size": 162.1, "mean_absolute_difference_in_changes_between_members_as_percent_of_their_mean_size": 155.3}}}, {"quantity": "the reaction energy, in eV", "methods_and_checks": [{"for": ["Si(100)-(2×1), with one H on each dimer atom"], "about": "Plane-wave PAW DFT on slabs in the DFT code, with no zero-point terms. A learned potential proposed the structures, r²SCAN+rVV10 converged them, and any other method is a single point on those. This sort of step hasn't been checked against measurements. Where 17 of our saddles' energies from the gas were set against experiments, mostly for small molecules on silicon and metals, r²SCAN+rVV10 was off by 0.38 eV on average (70% of their mean size), and too low in 16. On the same structures the error was 0.30 eV (55%) in rev-vdW-DF2, 0.28 eV (51%) in RPBE. RPBE has no dispersion term, so can put a state that dispersion binds, as it does a large adsorbed molecule, far too high. The methods' agreement is therefore also counted without it. A value “on a cluster” is a hybrid's on the slab, corrected to the named method on a cluster that is cut from it, and so isn't independent of that hybrid's."}, {"for": ["hydroxylated monoclinic HfO₂(-111), with 2.3 terminal OH and 2.3 bridging OH per nm²", "hydroxylated α-Al₂O₃(0001), with 15.3 bridging OH per nm²", "α-cristobalite SiO₂(101) with 4.9 single silanols per nm²", "β-Si₃N₄(0001) with 6.0 NH₂ and 6.0 NH per nm²"], "about": "Plane-wave PAW DFT on slabs in the DFT code, with no zero-point terms. A learned potential proposed the structures, r²SCAN+rVV10 converged them, and any other method is a single point on those. This sort of step missed our check against measurements. Against 4 measured apparent activation energies, of silanes with silica's OH and of water with Al–CH₃, with zero-point terms added, r²SCAN+rVV10 was off by 0.27 eV on average (31% of their mean size), and too low in 2. On the same structures the error was 0.26 eV (30%) in HSE06-D3(BJ), 0.28 eV (33%) in rev-vdW-DF2, 0.48 eV (56%) in RPBE. Of 5 differences over 0.3 eV between those cases, r²SCAN+rVV10 had the right sign in 3, and was off by 0.45 eV (55%) on average. One reference was measured in supercritical CO₂, and one is our slope through two measured rates. No barrier of a metal precursor, or on a nitride, was checked. As a rough test of energies, one molecule's ligand exchanges in r²SCAN+rVV10 released this share of a whole cycle's measured heat, which includes the film's condensation: 72% for Al₂O₃. RPBE has no dispersion term, so can put a state that dispersion binds, as it does a large adsorbed molecule, far too high. The methods' agreement is therefore also counted without it."}], "members": [{"member": "Si(100)-(2×1), with one H on each dimer atom", "note": "Its own record lists a doubt.", "r²SCAN+rVV10": -0.16, "HSE06-D3(BJ)": -0.46, "rev-vdW-DF2": -0.18, "RPBE": 0.69, "ωB97M-V on a cluster": -0.3}, {"member": "hydroxylated monoclinic HfO₂(-111), with 2.3 terminal OH and 2.3 bridging OH per nm²", "note": "Its own record lists a doubt. Its largest rise ends at a product far above its lowest.", "r²SCAN+rVV10": -2.66, "HSE06-D3(BJ)": -2.8, "rev-vdW-DF2": -2.19, "RPBE": -0.22, "ωB97M-V": -2.8}, {"member": "hydroxylated α-Al₂O₃(0001), with 15.3 bridging OH per nm²", "r²SCAN+rVV10": -0.9, "HSE06-D3(BJ)": -1.07, "rev-vdW-DF2": -0.76, "RPBE": 0.68, "ωB97M-V": -0.96}, {"member": "α-cristobalite SiO₂(101) with 4.9 single silanols per nm²", "note": "Its own record lists a doubt. In RPBE another of its products lies lower.", "r²SCAN+rVV10": -1.29, "HSE06-D3(BJ)": -1.4, "rev-vdW-DF2": -1.19, "RPBE": -0.46, "ωB97M-V": -1.32}, {"member": "β-Si₃N₄(0001) with 6.0 NH₂ and 6.0 NH per nm²", "note": "Its own record lists a doubt.", "r²SCAN+rVV10": -0.22, "HSE06-D3(BJ)": -0.39, "rev-vdW-DF2": -0.12, "RPBE": 0.72, "ωB97M-V": -0.33}], "agreement": {"margin": 0.03, "all methods but RPBE and ωB97M-V on a cluster": {"on_each_member's_sign": {"agree": 5, "disagree": 0}, "on_each_pair's_order": {"agree": 9, "disagree": 1}}, "all methods": {"on_each_member's_sign": {"agree": 2, "disagree": 3}, "on_each_pair's_order": {"agree": 7, "disagree": 2, "too_close_to_tell": 1}}, "HSE06-D3(BJ) against r²SCAN+rVV10": {"on_each_member's_sign": {"agree": 5, "disagree": 0}, "on_each_pair's_order": {"agree": 9, "disagree": 1}, "mean_difference": -0.178, "mean_absolute_difference_as_percent_of_the_mean_size": 17.0, "mean_absolute_difference_in_changes_between_members_as_percent_of_their_mean_size": 6.8}, "rev-vdW-DF2 against r²SCAN+rVV10": {"on_each_member's_sign": {"agree": 5, "disagree": 0}, "on_each_pair's_order": {"agree": 9, "disagree": 1}, "mean_difference": 0.158, "mean_absolute_difference_as_percent_of_the_mean_size": 15.9, "mean_absolute_difference_in_changes_between_members_as_percent_of_their_mean_size": 16.8}, "ωB97M-V against r²SCAN+rVV10": {"on_each_member's_sign": {"agree": 4, "disagree": 0}, "on_each_pair's_order": {"agree": 6, "disagree": 0}, "mean_difference": -0.085, "mean_absolute_difference_as_percent_of_the_mean_size": 6.7, "mean_absolute_difference_in_changes_between_members_as_percent_of_their_mean_size": 4.9}, "RPBE against r²SCAN+rVV10": {"on_each_member's_sign": {"agree": 2, "disagree": 3}, "on_each_pair's_order": {"agree": 7, "disagree": 1, "too_close_to_tell": 2}, "mean_difference": 1.33, "mean_absolute_difference_as_percent_of_the_mean_size": 127.0, "mean_absolute_difference_in_changes_between_members_as_percent_of_their_mean_size": 65.1}}}]}